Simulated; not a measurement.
{"reaction": "BH2(NHtBu) → BH2 + NHtBu", "what": "Loss of NHtBu from (tert-butylamino)borane as a radical, in the gas", "ligands": {"NHtBu": "tert-butylamido"}, "about": "Each species is calculated as one uncharged molecule in vacuum, in its lowest form found, whatever its form in a real solid, liquid or vapour. Molecules are chosen to fill series, and some have never been made.", "series": ["Loss of NHtBu from MH2(NHtBu) as a radical, in the gas", "Loss of X from BH2X as a radical, in the gas", "Loss of NHtBu from B(NHtBu)Z2 as a radical, in the gas"], "method": {"program": "The DFT code, in Gaussian basis sets, with all electrons and scalar relativity (X2C).", "structures": "Shapes, conformers and spins were searched with the learned potential OrbMol-v2. The lowest few of each spin were then relaxed in PBE0-D3(BJ), which also gave the harmonic vibrations. That used x2c-TZVPPall on C and H, and the energies' basis on other atoms.", "energies": "Single points on those structures, each with a search for lower electronic states, in x2c-TZVPPall (quadruple zeta from K on) with added diffuse functions, and with no counterpoise correction. Open shells are unrestricted, and so is a singlet where that lowers it. Each species has the spin that is lowest in ωB97M-V, which is the main method. ωB97M(2) is a double hybrid.", "CCSD(T)": "On restricted Hartree–Fock orbitals, in x2c-TZVPPall, plus MP2's change on going to x2c-QZVPPall with added diffuse functions. Hf to Hg instead have cc-pwCVTZ-PP and cc-pwCVQZ-PP, with core potentials. The valence is correlated, with any shells just under it, and the rest is frozen. It isn't extrapolated to a complete basis.", "thermal_terms": "An ideal gas at 1 bar, of rigid rotors with PBE0-D3(BJ)'s unscaled harmonic vibrations. The entropy of modes under about 100 cm⁻¹ is damped by Grimme's formula. Only one conformer counts, so entropies and free energies of floppy molecules are rough. All the methods share these terms, and the spin–orbit shift.", "charges_and_bond_orders": "Intrinsic charges and spin populations come from the DFT code's own form of intrinsic atomic orbitals, and bond orders are Wiberg–Mayer indices in similar orbitals.", "spin_orbit_coupling": "Only degenerate radicals' first-order lowering is counted, from their PBE0 orbitals, or for a free atom from the DFT code's built-in PBE atom."}, "check_against_measurements": "This reaction counts as unchecked, as the check had too few cases like it. On 36 measured main-group bond enthalpies (nearly all to H, halogens or alkyls, and none of them to Ga or In), ωB97M-V is off by a mean of 10 kJ/mol (3.1%), and passes the marks that were set beforehand.", "check_of_the_search": "Of 139 random reactions that were searched again, with 2.5 times the effort and other random starts, 0 of 263 species and 2 of 32 saddles came out over 4 kJ/mol lower. The largest fall in a barrier was 41 kJ/mol (13%). The reaction enthalpies moved by a mean of 0.1 kJ/mol (0.04%). That leaves out 1 whose repeat hadn't ended.", "products_less_reactants": {"enthalpy_at_298_K_kJ_per_mol": {"ωB97M-V": 578.4, "PBE0-D3(BJ)": 561.7, "r²SCAN-D4": 544.1, "ωB97M(2)": 578.0, "CCSD(T)": 568.4}, "agreement": "The 5 values agree on its sign. They span 34 kJ/mol, or 6% of ωB97M-V's.", "its_parts_kJ_per_mol": {"ωB97M-V electronic energy": 604.6, "spin–orbit shift": 0.0, "PBE0-D3(BJ) zero-point energy": -33.7, "heating to 298 K": 7.5}, "PBE0-D3(BJ)_entropy_at_298_K_J_per_mol_K": 179, "ωB97M-V_Gibbs_energy_at_1_bar_kJ_per_mol": {"298 K": 525, "500 K": 488, "700 K": 450}, "D3(BJ)_dispersion's_part_of_PBE0's_value_kJ_per_mol": 7.0}, "the_broken_bond_in_PBE0-D3(BJ)": {"ligand": "NHtBu", "distances_Å": {"B–N": 1.384}, "bond_order": 1.5, "relaxed_force_constant_N_per_m": 688, "ligand's_intrinsic_charge_e": 0.03, "ligand's_Bader_charge_e": -0.7, "electronic_energy_to_part_the_unrelaxed_fragments_kJ_per_mol": 593, "their_relaxation_afterwards_kJ_per_mol": {"the rest": -2, "the ligand": -5}}, "ceilings_on_the_rate": {"method": "A rough ceiling, as no path was searched: the equilibrium constant, times the rate at which the two products would rejoin if every collision of hard spheres 5 Å across did so, and at most kT/h. A barrier to rejoining, a change of spin or the need to line up makes the real rate lower, perhaps by powers of ten. It's the forward rate alone, in the high-pressure limit, so a small molecule at a reactor's pressure can be far slower, and a surface far faster. The rates aren't checked against measurements, and an error of 10 kJ/mol changes one 8-fold at 300 °C. The methods share their entropies, whose error can be tenfold too, and isn't in the spread.", "200 °C": {"log10_of_the_rate_per_s": {"ωB97M-V": -44.3, "PBE0-D3(BJ)": -42.5, "r²SCAN-D4": -40.5, "ωB97M(2)": -44.3, "CCSD(T)": -43.2}, "spread_across_methods_in_powers_of_ten": 3.8, "in_ωB97M-V": {"set_by": "the products' parting", "ΔH_kJ_per_mol": 580, "log10_of_the_prefactor_of_exp(−ΔH/RT)_per_s": 19.7}}, "300 °C": {"log10_of_the_rate_per_s": {"ωB97M-V": -33.2, "PBE0-D3(BJ)": -31.6, "r²SCAN-D4": -30.0, "ωB97M(2)": -33.1, "CCSD(T)": -32.3}, "spread_across_methods_in_powers_of_ten": 3.1, "in_ωB97M-V": {"set_by": "the products' parting", "ΔH_kJ_per_mol": 581, "log10_of_the_prefactor_of_exp(−ΔH/RT)_per_s": 19.8}}, "400 °C": {"log10_of_the_rate_per_s": {"ωB97M-V": -25.3, "PBE0-D3(BJ)": -24.0, "r²SCAN-D4": -22.6, "ωB97M(2)": -25.3, "CCSD(T)": -24.5}, "spread_across_methods_in_powers_of_ten": 2.7, "in_ωB97M-V": {"set_by": "the products' parting", "ΔH_kJ_per_mol": 581, "log10_of_the_prefactor_of_exp(−ΔH/RT)_per_s": 19.7}}}, "species": [{"species": "BH2(NHtBu)", "name": "(tert-butylamino)borane", "formula": "C4H12BN", "spin": "singlet", "starts_relaxed": {"by the learned potential": 32, "by DFT, until clearly higher": 2}, "in_PBE0-D3(BJ)": {"bonds_to_the_centre": [{"ligand": "H", "count": 2, "distances_Å": {"B–H": 1.194}, "bond_order": 0.97, "relaxed_force_constant_N_per_m": 375, "ligand's_intrinsic_charge_e": 0.0}, {"ligand": "NHtBu", "count": 1, "distances_Å": {"B–N": 1.384}, "bond_order": 1.5, "relaxed_force_constant_N_per_m": 688, "ligand's_intrinsic_charge_e": 0.03}], "angles_degrees": {"H–B–H": [121], "H–B–N": [117, 121]}, "centre's_charge_e": {"intrinsic": -0.04, "Bader": 1.98}, "dipole_moment_D": 2.12, "highest_filled_level_eV": -7.78, "orbital_gap_eV": 7.53, "zero_point_energy_kJ_per_mol": 423.3, "entropy_at_298_K_J_per_mol_K": 347, "strongest_harmonic_infrared_bands_[cm⁻¹,km/mol]": [[1489, 54], [1537, 75], [2577, 133], [2659, 131], [3138, 60]], "atoms_Å": "B 0.000 0.000 0.000; H 0.304 -1.069 -0.436; H -1.135 0.258 0.281; C 2.703 2.130 -1.024; C 2.391 1.010 -0.034; C 2.869 -0.318 -0.594; C 3.088 1.290 1.296; N 0.947 0.989 0.198; H 3.778 2.209 -1.193; H 2.352 3.093 -0.643; H 2.213 1.943 -1.980; H 2.387 -0.544 -1.546; H 2.660 -1.138 0.094; H 3.947 -0.272 -0.757; H 2.875 0.496 2.014; H 2.745 2.236 1.723; H 4.169 1.356 1.160; H 0.624 1.871 0.569"}}, {"species": "BH2", "name": "boron dihydride", "formula": "H2B", "spin": "doublet", "⟨S²⟩_in_ωB97M-V": 0.751, "starts_relaxed": {"by the learned potential": 8, "by DFT, until clearly higher": 3}, "in_PBE0-D3(BJ)": {"bonds_to_the_centre": [{"ligand": "H", "count": 2, "distances_Å": {"B–H": 1.191}, "bond_order": 1.0, "relaxed_force_constant_N_per_m": 385, "ligand's_intrinsic_charge_e": 0.03}], "angles_degrees": {"H–B–H": [129]}, "centre's_charge_e": {"intrinsic": -0.07, "Bader": 1.27}, "centre's_intrinsic_spin_population": 1.02, "dipole_moment_D": 0.5, "highest_filled_level_eV": -6.16, "orbital_gap_eV": 3.82, "zero_point_energy_kJ_per_mol": 37.8, "entropy_at_298_K_J_per_mol_K": 194, "strongest_harmonic_infrared_bands_[cm⁻¹,km/mol]": [[978, 8], [2583, 14], [2755, 93]], "atoms_Å": "B 0.000 0.000 0.000; H -1.164 -0.142 0.206; H 0.718 -0.601 -0.736"}}, {"species": "NHtBu", "name": "tert-butylaminyl radical", "formula": "C4H10N", "smiles": "CC(C)(C)[NH]", "spin": "doublet", "⟨S²⟩_in_ωB97M-V": 0.754}], "run_times": ["search over shapes, conformers and spins, with the learned potential OrbMol-v2, 3 runs (3 to 18 atoms): 11 to 60 s each on 4 vCPUs (AMD EPYC).", "PBE0-D3(BJ) relaxations and vibrations, in the DFT code (18 atoms): 53 s on 8 vCPUs (AMD EPYC).", "single points in four functionals, with PBE0's charges and bond orders, in the DFT code (18 atoms): 72 s on 8 vCPUs (AMD EPYC).", "PBE0-D3(BJ) relaxations and vibrations, in the DFT code, 2 runs (3 to 15 atoms): 30 to 48 s each on 4 vCPUs (AMD EPYC).", "single points in four functionals, with PBE0's charges and bond orders, in the DFT code, 2 runs (3 to 15 atoms): 19 to 65 s each on 4 vCPUs (AMD EPYC).", "CCSD(T) in a triple-zeta basis, and MP2 in a quadruple-zeta one, in the DFT code, 2 runs (15 to 18 atoms): 119 to 133 s each on 16 vCPUs (AMD EPYC).", "CCSD(T) in a triple-zeta basis, and MP2 in a quadruple-zeta one, in the DFT code (3 atoms): 8 s on 4 vCPUs (AMD EPYC).", "PBE0-D3(BJ) single points of the two unrelaxed fragments, in the DFT code (15 atoms): 11 s on 4 vCPUs (AMD EPYC)."]}